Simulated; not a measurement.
{"formula": "ZnGeN2", "space_group": "Pna2_1", "property": "the gap and the moments in a hybrid functional", "method": {"name": "a hybrid functional, starting from the crystal as relaxed in r²SCAN", "program": "dft", "settings": {"hybrid": "PBE0"}, "run_in": "PBE0", "as_run": ["The DFT code calculated the crystal as relaxed in r²SCAN, with no atom moved, in PBE0, which has 25% exact exchange at every range, with the rest of exchange and correlation from PBE."], "in_general": "Bands and any moments are made self-consistent in the hybrid from the ground state's magnetic order, with atoms held and without spin–orbit coupling. The less a crystal screens, the more exact exchange it needs. In our tests against 125 nonmagnetic solids' measured gaps, HSE06 was mostly nearer where PBE0 gave under 5 eV, which averaged 0.5 too wide. PBE0 was nearer above. Beyond 6.5 eV both fell short. The DFT code gives the levels and the moments, and our own scripts find the band edges among them."}, "notes": ["The DFT code calculated the crystal as relaxed in r²SCAN, with no atom moved, in PBE0, which has 25% exact exchange at every range, with the rest of exchange and correlation from PBE."], "structure": {"cell": {"a": 5.447, "b": 6.425, "c": 5.188}, "sites": [["Zn", "4a", 0.0837, 0.1246, 0], ["Ge", "4a", 0.0767, 0.6254, 0.0008], ["N", "4a", 0.0661, 0.61, 0.3595], ["N", "4a", 0.0979, 0.1403, 0.3929]], "relaxed_in": "r²SCAN", "starting_structure": "a measured one from the Crystallography Open Database"}, "values": {"band_gap_by_PBE0_in_eV": 3.95}, "notes_on_the_results": {"notes": ["Band gap (PBE0): 3.95 eV, direct, at Γ. r²SCAN's own gap is 2.30 eV, and direct."]}, "run_times": {"this_calculation": ["PBE0 single point with band energies (16 atoms, 54 k-points, bands at 3 k-points): 42 s on 16 vCPUs (Intel Xeon)."]}}